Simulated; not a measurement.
{"formula": "ScMnGa5", "space_group": "P4/mmm", "property": "magnetic moments under pressure", "method": {"name": "r²SCAN, from cells of slightly less and more volume with the shape and atoms relaxed, at 0 K", "program": "dft", "known_error": "In our tests of r²SCAN on three strongly magnetic metals, the net moment's fall with pressure was within 12% of the measured one in two of them, but three times too small in YFe₂, and in 29 crystals whose d ln m/d ln V was 1 or more, another meta-GGA found no magnetic order in half, and typically differed by a factor of two in the rest."}, "notes": ["The remaining notes are on the crystal's structure and ground state.", "r²SCAN can give a metal moments that are too large, or that the real one lacks, and can choose the wrong order."], "caution": "The crystal's structure or ground state is in some doubt; see the notes after the results.", "values": {"log_moment_slope_with_log_volume": 1.16, "hydrostatic_bulk_modulus_GPa": 80.5}, "structure": {"cell": {"a": 4.192, "c": 6.685}, "sites": [["Sc", "1a", 0, 0, 0], ["Mn", "1b", 0, 0, 0.5], ["Ga", "1c", 0.5, 0.5, 0], ["Ga", "4i", 0, 0.5, 0.2966]], "relaxed_in": "r²SCAN", "starting_structure": "a calculated one from the Alexandria database"}, "ground_state": {"method": "r²SCAN", "program": "dft", "energy_above_hull_meV_per_atom": 14, "magnetic_order": "antiferromagnetic"}, "notes_on_the_results": {"notes": ["With 2% less and more volume (steps of 0.02 in ln V), and the shape and atoms relaxed, in the same magnetic order, the pressure changes by +1.69 and −1.53 GPa, which is a bulk modulus of 80.5 GPa. Each 1% of volume changes a by 0.41% and c by 0.19%.", "The integral of the spin density's size, which is 0.56 μB per atom, changes by −2.34% when squeezed and by +2.31% when stretched, so d ln m/d ln V is 1.16.", "The remaining notes are on the crystal's structure and ground state.", "Against the structure on which the magnetic orders were first compared, the lowest one's relaxation strains the crystal by up to 1.3%."]}, "run_times": {"this_property": ["r²SCAN relaxation in a fixed cell, 5 runs (14 atoms, 360 k-points, spin-polarised): from 13 s (1 step) to 20 s (3 steps) on 16 vCPUs (AMD EPYC), summing to 86 s."]}}